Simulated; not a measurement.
{"formula": "NaIO4", "space_group": "I4_1/a", "property": "the electronic and static permittivities, Born charges and optical vibrations at Γ", "method": {"name": "the dielectric response, starting from the crystal as relaxed in r²SCAN+D4", "program": "our DFT code", "run_in": "r²SCAN+D4", "as_run": ["Our DFT code calculated the response to a field by perturbation theory in r²SCAN, and the vibrations at Γ from displacements in r²SCAN+D4, for the relaxed crystal."], "by_quantity": ["birefringence: r²SCAN, of the electrons alone, at long wavelengths; in size", "electronic permittivity: r²SCAN", "refractive index: r²SCAN, of the electrons alone, at long wavelengths"], "in_general": "Perturbation theory gives the electronic permittivity and, except in most magnets, the Born charges. Where it can't take the ground state's functional, another stands in. Harmonic vibrations give the ions' part. Against measurements, r²SCAN's electronic permittivity was typically 5% off (HSE06's 2%), at worst 31% high or 66% low, and the top frequency 3%. Across 120 crystals, r²SCAN's static permittivity was typically 4% off below 20, and 21% above. Our DFT code gives the electrons' response and force constants. A repeat uses VASP. Our own scripts take slopes where runs give only forces or Berry phases, impose symmetry and sum rules, find the modes, and apply Gonze and Lee's formulas."}, "notes": ["Our DFT code calculated the response to a field by perturbation theory in r²SCAN, and the vibrations at Γ from displacements in r²SCAN+D4, for the relaxed crystal."], "structure": {"origin_choice": 2, "cell": {"a": 5.283, "c": 11.745}, "sites": [["Na", "4a", 0, 0.25, 0.125], ["I", "4b", 0, 0.25, 0.625], ["O", "16f", 0.1539, 0.0125, 0.7069]], "relaxed_in": "r²SCAN+D4", "starting_structure": "a measured one from the Crystallography Open Database"}, "values": {"electronic_permittivity": "3.03 (in r²SCAN)", "static_permittivity": 8.1, "refractive_index": "1.742 (in r²SCAN)", "birefringence": "0.049 (in r²SCAN)", "lowest_optical_vibration_at_Γ_in_cm⁻¹": 99, "highest_vibration_at_Γ_without_the_longitudinal_shift_in_cm⁻¹": 851, "highest_vibration_at_Γ_with_the_longitudinal_shift_in_cm⁻¹": 875}, "notes_on_the_results": {"notes": ["Electronic permittivity ε∞, with the ions held: 2.98 in the plane of a and b and 3.15 along c, with a mean of 3.03. Well below the gap and above the vibrations, the mean gives a refractive index of 1.742, and the birefringence is 0.049, with the higher index for a field along c.", "Born charges in e, as means over directions: Na +1.28, I +3.83 (principal values +3.49, +3.49 and +4.52), O −1.28 (principal values −1.73, −1.11 and −0.99).", "Static permittivity, with the ions free and the cell held: 7.91 in the plane of a and b and 8.51 along c, with a mean of 8.11. Of the 5.08 that the ions add to the mean, 1.87 comes from the vibration at 127 cm⁻¹ (kinetic energy 84% O and 16% Na), 1.19 from that at 221 cm⁻¹ (85% O and 14% I) and 0.68 from that at 169 cm⁻¹ (73% Na and 19% O). The polar vibrations' mean frequency, weighted by what each adds and taken over inverse squares, is 162 cm⁻¹.", "Optical vibrations at Γ, without the longitudinal shift, run from 99 to 851 cm⁻¹, and number 33. The lowest one's kinetic energy is 69% I, 17% O and 14% Na, and the highest one's 84% O and 16% I. With the field that a long polar wave brings, the highest frequency in any direction is 875 cm⁻¹."]}, "run_times": {"this_calculation": ["Our DFT code, r²SCAN+D4 finite-difference Γ-point phonons with their ground state (12 atoms, 5×5×5 k-mesh): 97 s on 16 vCPUs (AMD EPYC).", "Our DFT code, r²SCAN DFPT permittivity and Born charges with their ground state (12 atoms, 5×5×5 k-mesh, 6×6×6 k-mesh for the field's response in a reduced basis): 81 s on 16 vCPUs (AMD EPYC).", "Together these used 47 vCPU-minutes."]}}